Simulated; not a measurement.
{"formula": "CaMoO4", "space_group": "I4_1/a", "property": "relaxed structure and ground state", "method": {"name": "PBE0", "program": "dft", "in_general": "The crystal is relaxed with density functional theory in a plane-wave PAW code, using PBE0, a hybrid functional with a quarter of exact exchange, with spin. DFT starts from a learned potential's guess (PET-MAD or PET-OMat) where that lies near the starting structure, and from the starting structure too where the guess goes far. A few collinear magnetic orders are tried wherever a moment survives, and the relaxation keeps the starting symmetry unless such an order lowers it. All this is at 0 K, for perfectly ordered crystals, without zero-point energy, spin–orbit coupling, a Hubbard U or long-range dispersion forces. Here r²SCAN relaxes each crystal first and searches its magnetic orders. PBE0 then relaxes it again on a coarser k-mesh, and its energy is corrected to the usual mesh by the change that r²SCAN shows between the two. In HSE06, where we tested it, that leaves an error of about 2 meV per atom in an insulator, and up to 20 in a metal. Where both functionals give a crystal no moments and a gap of over 0.15 eV, and r²SCAN shows that the coarser mesh displaces its structure, that is corrected in the same way."}, "values": {"volume_Å3_per_atom": 13.09, "density_g_per_cm3": 4.23, "formation_energy_eV_per_atom": -2.564, "band_gap_eV": 5.84, "least_direct_gap_eV": 5.84, "magnetic_order": "none"}, "structure": {"origin_choice": 2, "cell": {"a": 5.237, "c": 11.452}, "sites": [["Ca", "4a", 0, 0.25, 0.125], ["Mo", "4b", 0, 0.25, 0.625], ["O", "16f", 0.1464, 0.0083, 0.7086]], "relaxed_in": "PBE0", "starting_structure": "a measured one from the Crystallography Open Database", "before_relaxation": {"space_group": "I4_1/a", "origin_choice": 2, "cell": {"a": 5.224, "c": 11.428}, "sites": [["Ca", "4a", 0, 0.25, 0.125], ["Mo", "4b", 0, 0.25, 0.625], ["O", "16f", 0.1481, 0.0066, 0.7094]]}}, "measured": ["Measured at 298 K: a = 5.224 Å and c = 11.428 Å (Murai et al., Journal of Mineralogical and Petrological Sciences, 2023; COD 1570754). The relaxed volume is 0.7% larger. In the measured cell, the relaxed fractional coordinates put every atom within 0.02 Å of its measured place."], "notes_on_the_results": {"notes": ["Relaxed CaMoO₄: space group I4_1/a, 12 atoms in the primitive cell, 13.09 Å³ per atom, 4.23 g/cm³", "Neighbours: Ca has 8 O (4 at 2.46 and 4 at 2.49 Å) [CaO₈ triangular dodecahedron]. Mo has 4 O at 1.76 Å [MoO₄ tetrahedron, angles 107 to 114°]. O has 1 Mo at 1.76 Å and 2 Ca at 2.46 and 2.49 Å. The shortest Ca–Mo distance is 3.70 Å, Ca–Ca 3.88 Å and Mo–Mo 3.88 Å.", "Formation energy: −2.564 eV per atom, from fcc Ca (space group Fm-3m), bcc Mo (space group Im-3m) and O₂ molecules.", "Magnetism: no moments.", "r²SCAN had relaxed the crystal to 12.95 Å³ per atom.", "Band gap (PBE0): 5.84 eV, direct, at Γ. On this structure r²SCAN's gap is 3.97 eV, and direct."]}, "run_times": {"this_calculation": ["r²SCAN single point, 4 runs (12 atoms): from 2 s (3×3×3 k-mesh) to 15 s (75 k-points, spin-polarised) on 4 vCPUs (Intel Xeon), summing to 30 s.", "r²SCAN relaxation (12 atoms, 75 k-points, 5 steps): 17 s on 4 vCPUs (Intel Xeon).", "PBE0 relaxation (12 atoms, 3×3×3 k-mesh, 5 steps): 96 s on 16 vCPUs (Intel Xeon).", "r²SCAN single point with band energies, 2 runs (12 atoms, 75 k-points): 4 s (bands at 3 k-points) and 11 s (bands at 80 k-points) on 4 vCPUs (Intel Xeon).", "PBE0 single point (12 atoms, 32 k-points): 43 s on 16 vCPUs (Intel Xeon).", "Together these used 41 vCPU-minutes."]}}